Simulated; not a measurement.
{"formula": "Mn2Fe4GeSi", "space_group": "P-4m2", "property": "electric field gradients and quadrupole couplings", "method": {"name": "r²SCAN", "program": "dft", "known_error": "In our tests on 74 crystals, none a known magnet or with a U, 83 quadrupole couplings lay typically 10% from the measured ones, but small ones can be far off, and in four salts with nearly degenerate d orbitals Fe's Mössbauer splittings were mostly 1.6 to 3 times too large."}, "notes": ["The gradients are for atoms at rest. Vzz is the tensor's principal value of largest size. A coupling is the size of eQVzz/h, for the isotope's tabulated quadrupole moment Q (Stone, IAEA, INDC(NDS)-0833, 2021). A site's number counts its element's sites in the structure's order.", "The gradients are those of the magnetic state, whose order, uneven filling of the orbitals or slight distortion can give a site a gradient or an asymmetry that the structure's symmetry forbids. Where it makes a site's atoms differ, the largest is given. An NQR line leaves out the hyperfine field of that order, which would split it.", "The remaining notes are on the crystal's structure and ground state.", "r²SCAN puts the magnetic metals Cr, Fe and Co too low in energy beside many of their compounds, so one that has been made can seem unstable, most of all where that element is among its competing phases.", "r²SCAN can give a metal moments that are too large, or that the real one lacks, and can choose the wrong order."], "caution": "The crystal's structure or ground state is in some doubt; see the notes after the results.", "values": {"sites": {"Mn": {"Vzz_1e21_V_per_m2": 2.6, "asymmetry": 0.22, "Vzz_axis": "along c", "isotope": "55Mn", "quadrupole_coupling_size_MHz": 20.8, "highest_NQR_line_MHz": 6.17}, "Fe1": {"Vzz_1e21_V_per_m2": -2.73, "asymmetry": 0.0}, "Fe2": {"Vzz_1e21_V_per_m2": -2.58, "asymmetry": 0.0}, "Fe3": {"Vzz_1e21_V_per_m2": 4.28, "asymmetry": 0.07}, "Ge": {"Vzz_1e21_V_per_m2": 0.29, "asymmetry": 0.0, "isotope": "73Ge", "quadrupole_coupling_size_MHz": 1.36, "highest_NQR_line_MHz": 0.227}, "Si": {"Vzz_1e21_V_per_m2": -0.19, "asymmetry": 0.0}}}, "structure": {"cell": {"a": 3.779, "c": 6.72}, "sites": [["Mn", "2g", 0, 0.5, 0.2554], ["Fe", "1a", 0, 0, 0], ["Fe", "1c", 0.5, 0.5, 0.5], ["Fe", "2g", 0, 0.5, 0.7423], ["Ge", "1b", 0.5, 0.5, 0], ["Si", "1d", 0, 0, 0.5]], "relaxed_in": "r²SCAN", "starting_structure": "a calculated one from the Open Quantum Materials Database"}, "ground_state": {"method": "r²SCAN", "program": "dft", "energy_above_hull_meV_per_atom": 73, "magnetic_order": "ferromagnetic"}, "notes_on_the_results": {"notes": ["By Löwdin's projections, Mn's d orbitals hold 5.89 electrons, and dxy + dx²−y² − (dxz + dyz)/2 − dz² is +0.03, with z along the axis of Vzz. These counts move charge from anions to cations, so they compare only between sites with like neighbours, and to about 0.03 electron. A positive imbalance makes Vzz more positive, but uneven p orbitals, which aren't counted, often outweigh it.", "At Fe1, Fe2, Fe3, Ge and Si, a coarser mesh of k-points may change the gradient by up to a quarter, or by 0.04 × 10²¹ V/m² where it is small.", "The remaining notes are on the crystal's structure and ground state.", "The crystal's relaxation moved far from the starting structure."]}, "run_times": {"this_property": ["r²SCAN single point with electric field gradients, 2 runs (8 atoms, spin-polarised): 55 s (1,960 k-points) and 91 s (4,050 k-points) on 16 vCPUs.", "r²SCAN single point (8 atoms, 968 k-points, spin-polarised): 3.7 min on 4 vCPUs (Intel Xeon).", "Together these used 54 vCPU-minutes."]}}